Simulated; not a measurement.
{"formula": "La5Te4S", "space_group": "I4/mmm", "property": "Bader charges", "method": {"name": "r²SCAN+rVV10, with Bader's analysis of the density", "program": "our DFT code", "known_error": "In our tests on over 100 crystals, our DFT code's and VASP's mean charges of an element differed by 0.01 e in the median, and by about 0.3 e at most, in perchlorates, where our DFT code's match a calculation with all the electrons."}, "notes": ["A Bader charge is not an oxidation state: in a salt it's usually smaller, and in an alloy it also counts how the atoms share the space.", "Our own script averages the atoms' charges, and gives any maximum of the density on a bond between two like atoms of a non-metal or metalloid to those atoms.", "Electrons between the atoms, as in an electride, count as an atom's unless the density has a maximum there.", "The values leave out spin–orbit coupling."], "structure": {"cell": {"a": 4.486, "c": 31.901}, "sites": [["La", "2a", 0, 0, 0], ["La", "4e", 0, 0, 0.2041], ["La", "4e", 0, 0, 0.4107], ["Te", "4e", 0, 0, 0.1012], ["Te", "4e", 0, 0, 0.3059], ["S", "2b", 0, 0, 0.5]], "relaxed_in": "r²SCAN+rVV10", "starting_structure": "a calculated one from the Alexandria database"}, "values": {"mean_charges_e": {"La": 1.49, "Te": -1.46, "S": -1.61}, "mean_basin_volumes_Å3": {"La": 24.7, "Te": 41.4, "S": 32.0}}, "ground_state": {"method": "r²SCAN+rVV10", "program": "our DFT code", "energy_above_hull_meV_per_atom": 47, "magnetic_order": "none"}, "run_times": {"this_property": ["Our DFT code, r²SCAN+rVV10 single point with Bader charges (10 atoms, 256 k-points): 49 s on 4 vCPUs (AMD EPYC)."]}}